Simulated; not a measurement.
{"formula": "AgAsSeS", "space_group": "Pm", "property": "plasma frequency and Fermi velocity", "method": {"name": "r²SCAN", "program": "The DFT code and BoltzTraP2 26.3.1", "known_error": "In our tests on 28 metals, its plasma frequencies missed the measured ones by 13% in the median and were mostly too high, most of all in the magnets Fe and FeSn, at 1.7 and 2.6 times the measured."}, "notes": ["The remaining notes are on the crystal's structure and ground state.", "r²SCAN puts Cu's and Ag's filled d levels too high, so such a compound's gap is typically 0.6 to 1.1 eV too narrow, and can close."], "caution": "Some of these results are doubtful; see the notes after them.", "structure": {"cell": {"a": 3.994, "b": 3.764, "c": 5.938, "beta": 94.25}, "sites": [["Ag", "1a", 0, 0, 0], ["As", "1b", 0.5032, 0.5, 0.538], ["Se", "1a", 0.0914, 0, 0.4492], ["S", "1b", 0.5257, 0.5, 0.9071]], "relaxed_in": "r²SCAN", "starting_structure": "a calculated one from the Alexandria database"}, "values": {"plasma_frequency_eV": null, "rms_fermi_velocity_1e5_m_per_s": null, "resistivity_times_mean_free_path_1e-16_ohm_m2": null}, "ground_state": {"method": "r²SCAN", "program": "dft", "energy_above_hull_meV_per_atom": 23, "magnetic_order": "none"}, "notes_on_the_results": {"notes": ["BoltzTraP2 interpolated the bands from 13068 irreducible k-points. The sums over the Fermi surface are at 300 K, without spin–orbit coupling. The plasma frequency is Drude's, unscreened. All electrons are taken to have one mean free path λ, which isn't calculated. Correlations that make electrons heavier are left out. The figures below failed a check, so they are only a guide, and aren't given as values.", "The plasma frequency is 0.31 eV along a, 0.19 along b and 0.11 normal to the ab plane, with a root mean square of 0.22. The root-mean-square velocity is 2.68 × 10⁵ m/s. On their own k-mesh, these sums have 0.006 states per eV and atom at the Fermi level.", "The resistivity times λ is 1700 × 10⁻¹⁶ Ω m² at 2° from the normal to the bc plane, 3900 along b and 9900 at 2° from c, with a harmonic mean of 3100. A product of over 999 isn't given as a value, since it is only rough, and the k-mesh's noise can make it far too low.", "With under 0.02 states per eV and atom at the Fermi level the sums are unsure, since the k-meshes may miss or misjudge such small pockets of carriers. The valence and conduction bands overlap by next to nothing, if at all, so the number of carriers depends strongly on the temperature.", "These figures aren't quite converged: between the two densest k-meshes that were used, the lowest, the middle and the highest plasma frequency differ by 0.00, 0.01 and 0.02 eV, and their root mean square by 5%.", "A plasma frequency under 0.2 eV may be mostly the k-mesh's noise."]}, "run_times": {"this_property": ["r²SCAN single point with band energies, 5 runs (4 atoms, 490 k-points): from 16 s (bands at 235 k-points) to 23 s (bands at 320 k-points) on 4 vCPUs (AMD EPYC), summing to 93 s.", "r²SCAN single point with band energies, 9 runs (4 atoms, 490 k-points): from 12 s (bands at 638 k-points) to 36 s (bands at 2,613 k-points) on 16 vCPUs (AMD EPYC), summing to 3.5 min.", "BoltzTraP2, band interpolation and Boltzmann transport, 3 runs (4 atoms, 3 bands): from 3 s (235 irreducible k-points) to 15 s (1,651 irreducible k-points) on 4 vCPUs (AMD EPYC), summing to 23 s.", "BoltzTraP2, band interpolation and Boltzmann transport, 2 runs (4 atoms, 3 bands): 46 s (4,632 irreducible k-points) and 7.4 min (13,068 irreducible k-points) on 32 vCPUs (AMD EPYC).", "Together these used 5.4 vCPU-hours."]}}